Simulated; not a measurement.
{"formula": "Zr6RuIn", "space_group": "R-3", "property": "orbital make-up of the electronic states", "method": {"name": "r²SCAN, with Löwdin's projections of the states", "program": "our DFT code", "known_error": "In our tests on 61 crystals, our DFT code and VASP agreed within 0.05 eV on a centre and 1 point on a share nine times in ten, but another choice of orbitals often changes a share by 10 to 60% of itself, and typically moves a centre by 0.1 eV, or by 0.3 for an early metal's d and 0.7 for a metal's p."}, "notes": ["Our DFT code projects the states on free atoms' orbitals, made orthogonal by Löwdin's method, and our own script averages over energy, so counts and shares are approximate.", "A shell's centre is the mean energy of the middle 80% of its filled states, over all its element's atoms, and its marks are the means around their 10% and 90% points. Its count includes its share of the bonds, so a formally empty shell has one too.", "Energies are from the Fermi level, and states are counted down to −12 eV, or −17 for Zr 4d, In 5s and In 5p. A shell may have gaps between its marks, so its centre is a mean and needn't be a level. Weight in a distant band can pull a mark far out, and the centre too.", "Densities of states are of both spins, and are converged to about 5%, except beside narrow peaks and in dips. Those at the Fermi level are averaged over about 0.1 eV, so beside a steep edge they take in its tail.", "The rest of the states lies in shells that aren't named, such as most elements' outer s, or in no orbital, as between the atoms. Most metals' empty p shells aren't projected on, so their neighbours' counts and shares take in part of that weight.", "These states are calculated without spin–orbit coupling, which would split In 5p."], "values": {"filled_shells": {"Zr 4d": {"electrons_per_atom": 3.1, "centre_eV": -1.62, "lower_mark_eV": -3.4, "upper_mark_eV": -0.3}, "Ru 4d": {"electrons_per_atom": 7.3, "centre_eV": -2.62, "lower_mark_eV": -3.4, "upper_mark_eV": -1.4}, "In 5s": {"electrons_per_atom": 1.1, "centre_eV": -6.22, "lower_mark_eV": -6.8, "upper_mark_eV": -3.8}, "In 5p": {"electrons_per_atom": 2.5, "centre_eV": -2.27, "lower_mark_eV": -3.9, "upper_mark_eV": -0.8}}, "states_at_the_fermi_level_per_eV_per_atom": 1.04, "mean_states_per_eV_per_atom_in_ranges_from_the_fermi_level": {"−1.5 to 0 eV": 0.97, "−0.3 to 0 eV": 0.94, "0 to 0.3 eV": 0.9, "0 to 1.5 eV": 0.86}, "shares_at_the_fermi_level_percent": {"Zr 4d": 77, "Ru 4d": 6, "In 5p": 4, "the rest": 13}, "states_at_the_fermi_level_per_eV_per_atom_of_its_element": {"Zr 4d": 1.07, "Ru 4d": 0.46, "In 5s": 0.038, "In 5p": 0.35}}, "structure": {"cell": {"a": 8.211, "c": 8.889}, "sites": [["Zr", "18f", 0.0185, 0.2409, 0.2166], ["Ru", "3a", 0, 0, 0], ["In", "3b", 0, 0, 0.5]], "relaxed_in": "r²SCAN", "starting_structure": "a calculated one from the Alexandria database"}, "ground_state": {"method": "r²SCAN", "program": "our DFT code", "energy_above_hull_meV_per_atom": 80, "magnetic_order": "none"}, "notes_on_the_results": {"notes": ["Within 1.5 eV of the Fermi level the density of states, per eV and atom and averaged over about 0.1 eV, is highest (1.28) at −0.60 eV. Within 1.5 eV of the Fermi level it is lowest (0.71) at +0.30 eV."]}, "run_times": {"this_property": ["Our DFT code, r²SCAN single point with density of states (8 atoms, 7×7×7 k-mesh, 12×12×12 k-mesh for the density of states): 21 s on 16 vCPUs (AMD EPYC)."]}}